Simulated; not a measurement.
{"material": "amorphous SiO₂/largely crystalline HfO₂ with an oxide layer of 50% La and 50% Lu", "family": "dipole layers between amorphous silica and largely crystalline hafnia", "design": {"dopant": "La", "codopant": "Lu", "share": 50}, "added_cations_1e14_per_cm2": {"La": 3.63, "Lu": 3.63}, "method": "Learned potentials made this structure. NEP89 quenched the two films, and PET-MAD relaxed them, and then, with every mass set to 25 u, melted the middle of the stack at 5000 K, held it at 3200 K for 4.5 ps, cooled it to 1400 K in 9 ps and then to 100 K, and relaxed it. r²SCAN at 500 eV (PAW, Γ point, dipole correction) then relaxed it for up to 12 steps, towards 0.12 eV/Å. Atoms tagged 0 stayed where the potentials put them, and those tagged 2 moved as one body. The undoped stacks' and crystalline oxides' values were calculated beforehand in the DFT code, with the same PAW files. A threshold shift is the vacuum step of a blank, which is the same stack with a layer of HfO₂, less this stack's.", "check_against_measurements": "This method missed its check: for six elements, differences between mean shifts were 0.32 V off, where 0.25 was allowed and predicting no change gives 0.44. That supports a large change's direction, and not its size. The other quantities are unchecked. No measured shift was compared for Lu.", "limits": "There is no silicon channel, gate metal or fixed charge, and the layer was put at the interface by hand. The potentials have no explicit long-range electrostatics. PET-MAD's energies favour large dipoles more than r²SCAN's do, so it probably exaggerates differences between layers. The slab's free faces can set its gap. The melt's height is fixed by an assumed volume for each oxide, which the added thickness mostly repeats.", "note": "This is one small glass. Its step scatters from glass to glass by 0.6 to 1.2 V, depending on the layer, so only the mean of many is a prediction. A state's shares are as the DFT code divides it among the atoms, and another division would give other shares.", "zero_of_the_shifts": "The blank only adds HfO₂ to HfO₂, which should shift nothing, yet its vacuum step lies 0.26 ± 0.05 V from that of the stack with no layer, for an unknown cause. So the zero of these shifts is unsure by about that much, and those from the blank were mostly more negative than the measured ones.", "threshold_shift_of_all_cells_V": {"mean": -0.413, "standard_error": 0.068, "cells": 128, "mean_from_the_stack_with_no_layer": -0.148}, "r2SCAN": {"vacuum_step_hafnia_less_silica_eV": -1.22, "slab_gap_eV": 3.876, "highest_filled_state_shares": {"Si": 0.0, "O": 0.94, "Hf": 0.06, "Lu": 0.0, "La": 0.0}, "lowest_empty_state_shares": {"Si": 0.0, "O": 0.34, "Hf": 0.39, "Lu": 0.01, "La": 0.25}, "threshold_shift_V": -0.396, "largest_force_left_eV_per_angstrom": 0.103, "dopants": {"La": {"effective_coordination_number": 5.85, "oxygen_bond_angstrom": 2.453, "share_of_its_oxygens_on_Si": 0.42, "share_of_its_oxygens_on_Hf": 0.62}, "Lu": {"effective_coordination_number": 4.86, "oxygen_bond_angstrom": 2.189, "share_of_its_oxygens_on_Si": 0.28, "share_of_its_oxygens_on_Hf": 0.72}}, "Si_O_Si_bridges": 42, "oxygens_on_one_Si": 12, "O_O_bonds": 0}, "structure_from_the_learned_potentials": {"cell_angstrom": [10.5, 10.5, 29.0], "elements": "Si O Si O O O O O O Si O O O O Si Si O Si O Si O O O O Si O Si Si O O Si O O Si Si Si O O O Si O Si O O O Si Si Si Si O O O O O O O O O O O Si Si O O Si O O Si O O O O Hf O O O O O O O O O O O Hf Hf Hf O Hf O O O O O Hf Hf O O Hf O Hf O O O Hf O O O O Hf Hf O O Hf O O O O Hf Hf O O Hf Hf O O Hf O O Hf O O O Hf Hf O O O Hf O Hf O Hf O Lu La Lu Lu O O O La O La O La O O O O O O Lu O", "tags": "11101010110010101110000110000110000010011010110111100110111000100001110011112122211211121222111221212222121122212221211121121112211112211221222211111111111111111111", "positions_angstrom": [[5.286, 1.198, 12.735], [10.463, 0.945, 10.214], [1.772, 7.642, 13.738], [9.895, 1.526, 6.146], [6.282, 2.474, 12.451], [2.95, 8.216, 5.424], [5.499, 0.525, 14.229], [3.954, 6.67, 8.849], [8.418, 1.296, 11.746], [9.96, 0.786, 11.746], [7.539, 0.433, 5.378], [5.524, 9.154, 5.349], [3.092, 8.464, 14.088], [8.316, 4.594, 7.79], [6.396, 9.45, 10.91], [4.426, 3.384, 8.672], [2.764, 4.187, 12.137], [7.251, 4.314, 8.997], [1.976, 2.435, 10.446], [0.412, 2.685, 6.689], [1.203, 8.597, 7.335], [1.874, 0.763, 8.314], [1.94, 2.366, 6.273], [7.517, 5.522, 10.054], [7.893, 5.486, 11.648], [10.326, 4.081, 6.124], [7.068, 9.426, 5.819], [8.041, 10.284, 8.419], [0.317, 2.795, 8.318], [5.396, 8.571, 9.988], [10.307, 2.127, 14.296], [9.375, 7.399, 7.37], [2.1, 6.208, 6.918], [9.219, 7.242, 5.752], [4.06, 9.236, 6.079], [2.875, 1.327, 7.124], [0.239, 1.897, 12.718], [3.12, 4.274, 8.344], [8.546, 5.795, 5.427], [7.578, 2.631, 11.488], [5.514, 0.165, 11.515], [1.636, 7.568, 6.146], [7.05, 8.649, 12.1], [5.764, 4.244, 8.319], [7.34, 2.946, 9.907], [3.268, 2.883, 11.374], [8.265, 1.59, 6.255], [4.115, 8.25, 9.104], [1.498, 7.628, 10.406], [4.45, 3.067, 10.26], [7.56, 10.045, 9.912], [0.289, 7.352, 5.219], [3.415, 0.221, 6.08], [8.458, 3.931, 11.954], [8.943, 1.355, 14.701], [9.588, 9.929, 8.083], [6.623, 5.788, 12.549], [3.774, 1.784, 12.484], [10.114, 9.84, 12.325], [7.849, 1.303, 7.833], [10.303, 8.498, 8.133], [2.657, 5.803, 8.393], [1.644, 6.12, 9.687], [7.112, 9.356, 7.451], [8.732, 4.411, 6.246], [4.313, 8.902, 7.63], [8.168, 8.371, 5.218], [1.042, 1.73, 9.332], [1.428, 7.414, 12.059], [0.127, 8.169, 9.71], [4.19, 2.051, 7.769], [7.878, 3.098, 5.753], [2.273, 5.468, 16.208], [8.71, 4.115, 17.791], [0.963, 8.15, 19.352], [0.959, 0.327, 20.215], [0.762, 4.282, 23.781], [4.129, 4.897, 15.614], [4.264, 4.282, 23.781], [0.764, 9.531, 23.782], [9.516, 1.873, 21.772], [0.748, 10.365, 17.725], [9.252, 6.286, 12.049], [7.764, 9.53, 23.781], [7.194, 7.764, 16.675], [5.454, 3.779, 16.753], [6.118, 5.875, 19.308], [4.265, 9.531, 23.781], [2.367, 9.813, 19.127], [6.015, 9.848, 21.962], [6.012, 1.875, 21.772], [9.515, 9.848, 21.961], [6.544, 7.731, 18.662], [2.014, 7.19, 17.128], [2.45, 6.683, 19.296], [2.513, 8.38, 23.352], [4.261, 7.091, 23.719], [3.662, 8.302, 19.256], [9.515, 3.131, 23.354], [0.504, 8.233, 14.595], [4.264, 5.716, 22.251], [7.766, 4.281, 23.782], [7.766, 7.089, 23.722], [4.266, 1.841, 23.729], [9.495, 7.281, 19.592], [2.514, 4.6, 21.963], [6.153, 5.683, 17.314], [0.502, 4.582, 16.621], [9.515, 4.595, 21.959], [6.014, 3.13, 23.355], [9.515, 8.38, 23.353], [7.663, 0.883, 19.966], [0.764, 7.089, 23.726], [4.266, 0.469, 22.256], [2.508, 7.126, 21.768], [4.224, 5.67, 20.097], [0.765, 1.84, 23.727], [2.526, 4.902, 18.277], [0.212, 4.04, 18.546], [2.124, 1.446, 16.871], [2.516, 1.878, 21.774], [8.759, 1.015, 17.548], [7.636, 0.561, 15.998], [2.514, 3.132, 23.356], [6.576, 2.028, 17.041], [3.932, 0.529, 19.915], [9.714, 0.438, 19.282], [6.016, 4.598, 21.964], [6.015, 7.124, 21.77], [7.714, 2.568, 18.675], [7.953, 5.864, 20.101], [9.642, 2.555, 19.404], [9.254, 7.049, 17.588], [7.766, 0.466, 22.254], [0.764, 5.718, 22.252], [0.552, 5.63, 19.901], [1.529, 2.459, 18.484], [7.764, 1.839, 23.724], [0.766, 0.468, 22.255], [7.935, 6.539, 15.152], [7.766, 5.715, 22.252], [9.518, 7.123, 21.77], [6.014, 8.381, 23.352], [2.515, 9.852, 21.964], [4.45, 9.47, 15.373], [5.909, 9.806, 19.26], [8.817, 4.73, 15.766], [0.147, 8.488, 16.693], [1.069, 1.72, 15.245], [6.782, 4.036, 15.285], [3.214, 10.261, 17.141], [3.572, 3.016, 19.66], [1.764, 6.057, 14.26], [8.847, 8.277, 13.321], [2.746, 8.585, 9.973], [0.614, 4.701, 12.365], [5.939, 3.705, 18.935], [8.871, 9.118, 19.349], [8.564, 9.171, 15.878], [3.786, 2.569, 17.145], [5.622, 7.732, 15.395], [10.072, 3.74, 14.315], [5.885, 5.823, 14.448], [6.252, 9.746, 16.873]]}, "structure_after_r2SCAN": {"cell_angstrom": [10.5, 10.5, 29.0], "elements": "Si O Si O O O O O O Si O O O O Si Si O Si O Si O O O O Si O Si Si O O Si O O Si Si Si O O O Si O Si O O O Si Si Si Si O O O O O O O O O O O Si Si O O Si O O Si O O O O Hf O O O O O O O O O O O Hf Hf Hf O Hf O O O O O Hf Hf O O Hf O Hf O O O Hf O O O O Hf Hf O O Hf O O O O Hf Hf O O Hf Hf O O Hf O O Hf O O O Hf Hf O O O Hf O Hf O Hf O Lu La Lu Lu O O O La O La O La O O O O O O Lu O", "tags": "11101010110010101110000110000110000010011010110111100110111000100001110011112122211211121222111221212222121122212221211121121112211112211221222211111111111111111111", "positions_angstrom": [[5.304, 1.323, 12.632], [10.454, 0.941, 10.155], [1.759, 7.736, 13.612], [9.895, 1.526, 6.146], [6.281, 2.604, 12.379], [2.95, 8.216, 5.424], [5.606, 0.655, 14.11], [3.954, 6.67, 8.849], [8.4, 1.372, 11.666], [9.952, 0.899, 11.688], [7.539, 0.433, 5.378], [5.524, 9.154, 5.349], [3.07, 8.586, 13.902], [8.316, 4.594, 7.79], [6.347, 9.539, 10.901], [4.426, 3.384, 8.672], [2.787, 4.274, 12.049], [7.24, 4.346, 8.962], [1.972, 2.466, 10.426], [0.412, 2.685, 6.689], [1.203, 8.597, 7.335], [1.874, 0.763, 8.314], [1.94, 2.366, 6.273], [7.498, 5.606, 9.937], [7.892, 5.586, 11.513], [10.326, 4.081, 6.124], [7.068, 9.426, 5.819], [8.041, 10.284, 8.419], [0.317, 2.795, 8.318], [5.374, 8.598, 10.011], [10.252, 2.39, 14.104], [9.375, 7.399, 7.37], [2.1, 6.208, 6.918], [9.219, 7.242, 5.752], [4.06, 9.236, 6.079], [2.875, 1.327, 7.124], [0.2, 2.118, 12.539], [3.12, 4.274, 8.344], [8.546, 5.795, 5.427], [7.586, 2.724, 11.432], [5.484, 0.328, 11.371], [1.636, 7.568, 6.146], [6.903, 8.832, 12.199], [5.764, 4.244, 8.319], [7.354, 2.984, 9.852], [3.258, 2.93, 11.347], [8.265, 1.59, 6.255], [4.124, 8.252, 9.096], [1.495, 7.677, 10.342], [4.457, 3.062, 10.252], [7.571, 10.017, 9.914], [0.289, 7.352, 5.219], [3.415, 0.221, 6.08], [8.448, 4.045, 11.854], [8.891, 1.629, 14.505], [9.588, 9.929, 8.083], [6.601, 5.943, 12.344], [3.765, 1.864, 12.488], [10.164, 10.002, 12.35], [7.849, 1.303, 7.833], [10.303, 8.498, 8.133], [2.657, 5.803, 8.393], [1.624, 6.146, 9.661], [7.112, 9.356, 7.451], [8.732, 4.411, 6.246], [4.313, 8.902, 7.63], [8.168, 8.371, 5.218], [1.05, 1.736, 9.32], [1.4, 7.498, 11.966], [0.102, 8.188, 9.701], [4.19, 2.051, 7.769], [7.878, 3.098, 5.753], [2.252, 5.566, 16.001], [8.659, 4.268, 17.558], [0.89, 8.335, 19.0], [0.889, 0.499, 19.914], [0.699, 4.506, 23.463], [4.107, 5.07, 15.374], [4.2, 4.506, 23.464], [0.7, 9.755, 23.464], [9.452, 2.097, 21.454], [0.702, 10.569, 17.434], [9.246, 6.406, 11.859], [7.7, 9.754, 23.463], [7.15, 7.953, 16.444], [5.443, 3.946, 16.468], [6.077, 6.021, 19.019], [4.202, 9.755, 23.464], [2.323, 10.026, 18.851], [5.951, 10.072, 21.644], [5.949, 2.099, 21.454], [9.452, 10.072, 21.643], [6.485, 7.883, 18.413], [2.007, 7.317, 16.872], [2.397, 6.885, 18.996], [2.45, 8.604, 23.034], [4.197, 7.315, 23.401], [3.601, 8.508, 18.986], [9.451, 3.355, 23.036], [0.487, 8.308, 14.458], [4.201, 5.94, 21.934], [7.703, 4.505, 23.464], [7.703, 7.313, 23.404], [4.202, 2.065, 23.411], [9.439, 7.424, 19.286], [2.45, 4.824, 21.645], [6.156, 5.847, 17.035], [0.467, 4.702, 16.402], [9.452, 4.819, 21.641], [5.951, 3.354, 23.037], [9.452, 8.604, 23.035], [7.616, 1.026, 19.69], [0.701, 7.313, 23.408], [4.202, 0.693, 21.938], [2.445, 7.35, 21.45], [4.18, 5.876, 19.789], [0.702, 2.064, 23.41], [2.47, 5.052, 18.062], [0.157, 4.184, 18.304], [2.087, 1.654, 16.611], [2.452, 2.102, 21.456], [8.674, 1.18, 17.258], [7.549, 0.731, 15.688], [2.451, 3.356, 23.038], [6.503, 2.175, 16.76], [3.886, 0.733, 19.632], [9.658, 0.575, 18.952], [5.952, 4.822, 21.646], [5.952, 7.348, 21.452], [7.671, 2.705, 18.384], [7.909, 6.038, 19.806], [9.609, 2.668, 19.097], [9.208, 7.127, 17.278], [7.702, 0.69, 21.936], [0.7, 5.942, 21.934], [0.489, 5.829, 19.615], [1.515, 2.623, 18.242], [7.701, 2.063, 23.406], [0.702, 0.692, 21.937], [7.87, 6.759, 14.886], [7.703, 5.939, 21.934], [9.454, 7.347, 21.452], [5.951, 8.605, 23.034], [2.452, 10.076, 21.647], [4.415, 9.62, 15.195], [5.837, 9.966, 18.987], [8.785, 4.987, 15.571], [0.102, 8.655, 16.51], [1.028, 1.976, 15.018], [6.776, 4.236, 15.027], [3.179, 10.462, 16.89], [3.537, 3.238, 19.381], [1.758, 6.151, 14.084], [8.847, 8.375, 13.164], [2.736, 8.619, 9.906], [0.628, 4.825, 12.135], [5.89, 3.865, 18.645], [8.821, 9.248, 18.948], [8.534, 9.354, 15.631], [3.731, 2.782, 16.839], [5.544, 7.884, 15.234], [10.033, 3.997, 14.1], [5.825, 6.022, 14.22], [6.22, 9.902, 16.641]]}, "run_times": ["melt and quench of 2 cells with the learned potential PET-MAD, 64 runs (164 atoms): 2,017 to 5,329 s each on 4 vCPUs (AMD EPYC, Intel Xeon).", "r²SCAN relaxation, 128 runs (164 atoms): 129 to 757 s each on 16 vCPUs (AMD EPYC, Intel Xeon).", "HSE06 single point, 4 runs (164 atoms): 446 to 732 s each on 16 vCPUs (AMD EPYC, Intel Xeon)."]}